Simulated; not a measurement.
{"formula": "LaTaS4", "space_group": "I4_1/amd", "property": "phonon spectrum", "method": {"name": "harmonic phonons by finite displacements in r²SCAN+rVV10", "program": "Our DFT code for the forces and phonopy 4.13 for the interpolation, with our own scripts for the force constants and sums", "known_error": "In our tests of r²SCAN, 11 of 136 crystals with a measured structure had an imaginary mode, and in 7 crystals whose lowest mode was at 20i to 73i cm⁻¹, VASP's lay within 9 cm⁻¹ of it."}, "notes": ["The force constants are from frozen waves at 4 distinct wavevectors, on a superlattice that is at least 15 Å across.", "The LO–TO splitting is from Born charges and ε∞ found by perturbation theory in our DFT code with r²SCAN.", "The zone's boundary is listed only where a wave doubles the cell.", "The dispersion's lines are in the reciprocal axes of the conventional cell, and run from Γ up to the wave that doubles the primitive cell. A point with * is interpolated, which is least sure for the lowest branches, and can make a real mode imaginary. At ζ = 0 the longitudinal modes have their shift for that direction. A mode with * that lies below the lowest calculated one may be the interpolation's own error.", "A negative frequency is an imaginary one.", "Wavevectors q are in the reciprocal axes of the conventional cell.", "The values leave out spin–orbit coupling.", "The remaining notes are on the crystal's structure and ground state.", "The gap in r²SCAN+rVV10 is typically 20 to 30% too narrow, by our tests."], "caution": "Some of these results are doubtful; see the notes after them.", "values": {"has_imaginary_modes": true, "most_imaginary_frequency_cm-1": -45, "most_imaginary_at": "Γ", "highest_frequency_cm-1": 484, "optical_frequencies_at_gamma_cm-1": [-45, 45, 54, 54, 78, 78, 81, 88, 88, 110, 115, 115, 127, 127, 132, 134, 149, 160, 160, 182, 182, 196, 201, 218, 227, 420, 420, 423, 434, 447, 447, 473, 482], "frequencies_at_zone_boundary_cm-1": {"q = (1/2, 0, 1/2)": [-37, 35, 41, 49, 50, 58, 62, 82, 89, 102, 105, 112, 113, 114, 115, 121, 123, 125, 133, 135, 163, 163, 166, 173, 204, 208, 215, 230, 420, 421, 424, 446, 446, 473, 476, 482], "q = (0, 0, 1)": [13, 13, 34, 34, 61, 61, 65, 65, 82, 82, 87, 87, 111, 111, 118, 118, 128, 128, 142, 142, 159, 159, 181, 181, 209, 209, 213, 213, 419, 419, 447, 447, 457, 457, 476, 476], "q = (1/2, 1/2, 0)": [20, 20, 43, 43, 66, 66, 67, 67, 88, 88, 107, 107, 108, 108, 111, 111, 123, 123, 139, 139, 168, 168, 169, 169, 210, 210, 215, 215, 422, 422, 441, 441, 465, 465, 475, 475]}, "dispersion_cm-1": {"(ζ, 0, 0)": {"ζ = 0": [-45, 0, 0, 0, 45, 54, 54, 78, 78, 81, 88, 101, 110, 115, 115, 127, 127, 132, 134, 149, 160, 172, 182, 182, 196, 201, 218, 227, 420, 423, 434, 447, 447, 472, 473, 482], "ζ = 1/2*": [-22, 12, 39, 40, 56, 58, 61, 77, 80, 85, 96, 102, 106, 110, 115, 116, 125, 129, 138, 142, 159, 169, 172, 182, 204, 207, 216, 220, 419, 422, 436, 447, 453, 471, 475, 478], "ζ = 1": [13, 13, 34, 34, 61, 61, 65, 65, 82, 82, 87, 87, 111, 111, 118, 118, 128, 128, 142, 142, 159, 159, 181, 181, 209, 209, 213, 213, 419, 419, 447, 447, 457, 457, 476, 476]}, "(ζ, ζ, 0)": {"ζ = 0": [-45, 0, 0, 0, 45, 54, 54, 78, 78, 81, 88, 101, 110, 115, 115, 127, 127, 132, 134, 149, 160, 172, 182, 182, 196, 201, 218, 227, 420, 423, 434, 447, 447, 472, 473, 482], "ζ = 1/4*": [-34, 29, 31, 41, 45, 57, 60, 69, 85, 88, 89, 101, 112, 118, 118, 119, 121, 129, 133, 146, 162, 168, 177, 177, 202, 205, 216, 223, 420, 423, 436, 445, 453, 471, 474, 480], "ζ = 1/2": [20, 20, 43, 43, 66, 66, 67, 67, 88, 88, 107, 107, 108, 108, 111, 111, 123, 123, 139, 139, 168, 168, 169, 169, 210, 210, 215, 215, 422, 422, 441, 441, 465, 465, 475, 475]}, "(0, 0, ζ)": {"ζ = 0": [-45, 0, 0, 0, 45, 54, 54, 78, 78, 81, 88, 88, 110, 115, 115, 127, 127, 132, 134, 160, 160, 175, 182, 182, 201, 211, 218, 227, 420, 420, 434, 447, 447, 469, 473, 482], "ζ = 1/3*": [-46, 26, 26, 44, 44, 55, 58, 58, 72, 101, 111, 111, 111, 112, 118, 118, 126, 126, 127, 156, 161, 161, 176, 176, 201, 212, 214, 232, 420, 420, 424, 447, 447, 467, 477, 484], "ζ = 1/2*": [-44, 38, 38, 42, 42, 51, 51, 61, 92, 103, 112, 112, 113, 116, 123, 123, 123, 125, 125, 135, 163, 163, 173, 173, 199, 212, 214, 232, 421, 421, 422, 446, 446, 467, 478, 483], "ζ = 1": [13, 13, 34, 34, 61, 61, 65, 65, 82, 82, 87, 87, 111, 111, 118, 118, 128, 128, 142, 142, 159, 159, 181, 181, 209, 209, 213, 213, 419, 419, 447, 447, 457, 457, 476, 476]}}, "density_of_states": {"bin_width_cm-1": 25, "percent_of_modes": [1, 7, 11, 7, 19, 7, 10, 2, 10, 1, 0, 0, 0, 0, 0, 0, 6, 6, 5, 5], "percent_imaginary": 2.5}, "mean_frequency_cm-1": null, "zero_point_energy_meV_per_atom": null, "vibrational_entropy_J_per_K_mol_atoms": null, "isochoric_heat_capacity_J_per_K_mol_atoms": null}, "structure": {"origin_choice": 2, "cell": {"a": 9.308, "c": 7.774}, "sites": [["La", "4a", 0, 0.75, 0.125], ["Ta", "4b", 0, 0.25, 0.375], ["S", "16h", 0, 0.0616, 0.1924]], "relaxed_in": "r²SCAN+rVV10", "starting_structure": "a calculated one from the Alexandria database"}, "ground_state": {"method": "r²SCAN+rVV10", "program": "our DFT code", "energy_above_hull_meV_per_atom": 68, "magnetic_order": "none"}, "notes_on_the_results": {"notes": ["There are imaginary modes at 2 of the 4 wavevectors that were calculated. The lowest calculated mode is 45i cm⁻¹ at Γ. It has 100% of its kinetic energy on S, and moves the atoms mostly perpendicular to c. S moves furthest. So the crystal would distort at 0 K, unless zero-point motion prevents it. Heat can make such a structure stable, which harmonic phonons can't show.", "The optical frequencies at Γ are without the shift of the longitudinal modes, which takes none above the highest.", "The sums over the modes don't count as values, since they need every mode to be real. With every imaginary mode, which is 2.5% of all, taken as a real one of the same size, the sums over the zone give a mean frequency of 191 cm⁻¹, a zero-point energy of 35.5 meV per atom, and at 298 K an entropy of 35.9 and a heat capacity of 22.6 J/(K·mol of atoms). The lowest gap in the spectrum runs from 182 to 196 cm⁻¹."]}, "run_times": {"this_property": ["Our DFT code, r²SCAN+rVV10 single point (12 atoms, 4×4×4 k-mesh): 12 s on 4 vCPUs (AMD EPYC).", "Our DFT code, r²SCAN+rVV10 single point, 27 runs: from 6 s (12 atoms, 4×4×4 k-mesh) to 22 s (24 atoms, 32 k-points) on 16 vCPUs (AMD EPYC), summing to 6.8 min.", "Our DFT code, r²SCAN DFPT permittivity and Born charges with their ground state (12 atoms, 45 k-points, further k-points of its own for the field's response): 16 s on 16 vCPUs (AMD EPYC).", "phonopy, phonon spectrum and thermal properties from given force constants (12 atoms): 3 s on 4 vCPUs (AMD EPYC).", "phonopy, phonon density of states from given force constants (12 atoms): 2 s on 4 vCPUs (AMD EPYC).", "phonopy, phonon dispersion from given force constants (12 atoms): 1 s on 4 vCPUs (AMD EPYC).", "Together these used 1.9 vCPU-hours."]}}